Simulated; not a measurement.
{"fragment": "CH2C(C)NCCHN", "formula": "C5H3N2", "face": "CoSi₂(110)", "about": "Part of a network of reactions for the thermal atomic layer deposition of CoSi2 on itself. The slab was cut from the crystal at rev-vdW-DF2's lattice (a = 5.349 Å), and is 7.6 Å thick, with its lowest 60% of atoms held and Co and Si outermost. In rev-vdW-DF2 its surface energy is 16% above that of the lowest face that was tried, (111), at chemical potentials midway between those of the film's equilibria with its two neighbouring solids. In rev-vdW-DF2's tests of this slab with Cl, CO and an adatom, a finer k-mesh than the energies' moved an energy of adsorption by up to 0.03 eV (1.8%), a wider cell (where the site was the same) by 0.02 eV (1.3%), and more held layers by 0.03 eV (1.8%), where the percentages are of those energies' mean size.", "method": "Plane-wave PAW DFT. rev-vdW-DF2 made the structures and vibrations, from starts that learned potentials proposed, and r²SCAN+rVV10, optB88-vdW and RPBE are single points on those structures. optB88-vdW is close kin to rev-vdW-DF2, so their agreement shows little, and RPBE has no dispersion, so it binds large fragments too weakly. A star marks what is adsorbed. Each fragment is alone in its cell on a clean face, where a film that grows is crowded and rough. Energies are electronic, with no zero-point energy unless they say so. The slab is Co30Si60, with its lowest 54 atoms held, in a cell of 1.21 nm² by 25 Å, with a dipole correction. Its k-mesh is 2×2 shifted for structures and 3×3 shifted for energies, which are extrapolated from a Gaussian smearing of 0.2 eV. Each energy had a search for lower electronic states. rev-vdW-DF2's also tested for a magnet, and the other methods have spin only where it found one. Free molecules and solids were relaxed in rev-vdW-DF2 too, in cells and meshes of their own, and each method has one cutoff for them and the slab. Atoms count as bonded within 1.22 times the sum of their covalent radii plus 0.1 Å, and hollows of different stacking aren't told apart. Wavenumbers are with the slab held still, so by the reduced mass the stretch of a bond to one of its atoms is too low, by up to about half where that atom is much the lighter.", "search": "The learned potential PET-MAD relaxed 112 starts, which were made by docking it at random sites. It then tried 96 changes to the lowest. Another learned potential relaxed 144 more starts. DFT relaxed 3 of the proposed structures.", "known_errors": ["Against 9 binding energies of H, O and small molecules on Ru, Rh and Ir, derived from measurements, the mean absolute error was 0.33 eV (29% of the mean size) in rev-vdW-DF2, 0.49 (43%) in r²SCAN+rVV10, 0.33 (29%) in optB88-vdW and 0.29 (25%) in RPBE. In rev-vdW-DF2, all of them were too strong. RPBE's error is mostly that of NH₃ and two alkanes, which it binds too weakly or not at all. In rev-vdW-DF2, 7 differences between them of over 0.2 eV (0.61 on average) were 25% off, and 100% had the right sign. So rev-vdW-DF2 missed our pass mark (0.2 eV and 25%, with differences under 50% off and 85% right in sign). Trends between faces are barely tested. No measured case had a halogen, a precursor or a large ligand, or was on Mo or a compound.", "A random 75 early fragments were searched again, about three times as hard and from another seed. In rev-vdW-DF2 that found a state over 0.1 eV lower (3% of a mean formation energy) in 6 of them, by at most 0.8 eV. The larger ones among them had had about 50 to 65 starts on PET-MAD, where later ones have 112."], "first_starts_that_became_something_else_on_PET-MAD": {"cyclo[C(CH2)CNCHCN]*": 7, "cyclo[C(CH2)CC(CHN)N]*": 2, "cyclo[C(C)(CH2)NCCHN]*": 2, "cyclo[C(CH2)CCH(N)CN]*": 2, "others": 9}, "formation_energy_eV": {"reaction": "5 CH4(g) + 2 NH3(g) → CH2C(C)NCCHN* + 11.5 H2(g)", "rev-vdW-DF2": 7.53, "r²SCAN+rVV10": 8.25, "optB88-vdW": 7.51, "RPBE": 10.1, "range": "2.59 eV, 31% of their mean size (0.74 eV without RPBE)", "signs": "agree"}, "in_rev-vdW-DF2": {"bonded": "C to 1 Co and 1 Si (×2); N to 1 Si; C to 1 Si; N to 1 Co and 1 Si", "bonds_to_the_slab_Å": {"C1–Si(s)": [1.88], "C1–Co(s)": [1.92], "C3–Si(s)": [1.97], "C3–Co(s)": [2.3], "N6–Si(s)": [1.9], "C7–Si(s)": [1.85], "N10–Si(s)": [1.75], "N10–Co(s)": [1.91]}, "own_bonds_Å": {"C1–C2": 1.38, "C2–C3": 1.49, "C2–N6": 1.42, "N6–C7": 1.4, "C7–C8": 1.38, "C8–N10": 1.36}, "bader_charge_e": -3.81, "bader_charges_e": {"C1": -0.97, "C2": 0.32, "C3": -0.61, "N6": -1.31, "C7": -0.34, "C8": 0.44, "N10": -1.48}, "work_function_eV": {"clean": 5.09, "with_it": 4.94}, "d_band_centre_of_the_bonded_atoms_when_clean_eV": -1.17, "largest_move_of_a_slab_atom_Å": 0.21, "poses_and_their_eV_above_it_on_the_structures_mesh": [["C to 1 Co and 1 Si (×2); N to 1 Si; C to 1 Si; N to 1 Co and 1 Si", 0.0], ["C to 1 Co and 1 Si (×2); N to 1 Si; C to 1 Si; N to 2 Si", 0.13], ["C to 2 Co and 2 Si; C to 1 Si; N to 1 Co and 1 Si", 0.21]], "structure_Å": "C1 0.00 0.00 1.05; C2 1.03 0.82 1.45; C3 2.43 0.32 1.56; H4 2.61 -0.40 2.37; H5 3.13 1.18 1.84; N6 0.96 2.23 1.60; C7 -0.32 2.75 1.35; C8 -0.77 4.00 1.70; H9 -0.20 4.69 2.35; N10 -1.96 4.41 1.19; Co(s) -1.62 -0.20 0.05; Si(s) 0.33 -1.59 0.10; Co(s) 3.60 1.58 0.03; Si(s) 2.96 -0.67 -0.07; Si(s) 1.71 2.96 0.02; Si(s) -1.18 1.96 -0.08; Co(s) -2.99 3.35 -0.02; Si(s) -2.35 5.69 0.06"}, "run_times": ["a search for a fragment's poses with the learned potential PET-MAD (100 atoms): 949 s on 16 vCPUs (Intel Xeon).", "relaxations with a learned potential, and not DFT (100 atoms): 35 s on one shared H100.", "rev-vdW-DF2 relaxation of a slab, 4 runs (90 to 100 atoms): 25 to 211 s each on 16 vCPUs (AMD EPYC, Intel Xeon).", "rev-vdW-DF2 single point on a slab, with a search for lower electronic states, 3 runs (90 to 100 atoms): 59 to 592 s each on 16 vCPUs (AMD EPYC, Intel Xeon).", "r²SCAN+rVV10 single point on a slab, with a search for lower electronic states, 2 runs (90 to 100 atoms): 127 to 132 s each on 16 vCPUs (AMD EPYC).", "optB88-vdW single point on a slab, with a search for lower electronic states, 2 runs (90 to 100 atoms): 121 to 154 s each on 16 vCPUs (Intel Xeon).", "RPBE single point on a slab, with a search for lower electronic states, 2 runs (90 to 100 atoms): 35 to 38 s each on 16 vCPUs (AMD EPYC).", "rev-vdW-DF2 force constants of an adsorbate by finite differences in the DFT code, 2 runs (100 atoms): 377 to 1,073 s each on 16 vCPUs (AMD EPYC, Intel Xeon)."]}